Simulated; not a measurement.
{"material": "amorphous Ga₄₆Zn₃₂Mg₂₂ oxide", "family": "amorphous oxide semiconductors", "design": {"base": "Ga", "second": "Zn", "second_percent": 32, "third": "Mg", "third_percent": 22, "fourth": null, "fourth_percent": 0}, "nominal_atomic_percent": {"Ga": 20.63, "Mg": 9.87, "O": 55.16, "Zn": 14.35}, "method": "One cell of this glass, which learned potentials quenched from the melt and DFT then relaxed. One cell's values scatter about the glass's. Springs kept the hot anions from pairing. So fast a quench leaves more disorder than a real glass has, and the composition may really crystallise or unmix. VASP then calculated the cells in r²SCAN+rVV10 at one k-point, without spin. A cell counts as relaxed if no force is over 0.15 eV/Å. A learned potential proposes how the ions follow a strain or a field, and directions in which it slides are pinned. That can leave one cell's modulus a fifth too high. The moduli are Voigt's averages, an upper bound. Neighbours are counted within 1.32 times the cation's usual distance to its three nearest anions, and their means are over the cations. The mean bond length averages each kind of bond's median. The formation energy is from the elements' crystals and molecules, whose runs had their own cutoff and k-meshes, with no correction. The electrons' responses are plain r²SCAN's. The spectrum is of independent electrons on a finer mesh, with the empty bands raised by HSE06's shift. Tauc's line is fitted where α is 30,000 to 200,000 per cm, and no gap is given where it ends well below the cells' lowest transitions. The index is at 633 nm, from ε∞ in a finite field, with that spectrum's dispersion.", "check_against_measurements": {"summary": "Against measurements on dense films and bulk glasses of oxides and oxynitrides, this method's mean error, and its root-mean-square error in a change, were: density 1% low and 5% (45 cases); Young's modulus 18% low and 21% (29 cases); index 1% high and 3% (34 cases); dielectric constant κ 3% low and 37% (76 cases); Tauc gap 13% low and 23% (31 cases, and 1 with no value). Over amorphous materials of all sorts, they were 1% high and 2% for 50 bond lengths, and 1% high and 13% for 53 coordination numbers. No formation energy or thermal conductivity was compared.", "properties": {"density": {"bar": "met", "least_change_taken_as_resolved": "12%"}, "Young's modulus": {"bar": "missed, with an error in a change of 21% (23% among films), against a bar of 11% and 64% for predicting no change", "least_change_taken_as_resolved": "26%"}, "refractive index": {"bar": "missed, with an error in a change of 4.1% among films, against a bar of 3.5% and 19% for predicting no change", "least_change_taken_as_resolved": "7%"}, "dielectric constant κ": {"bar": "missed, with an error in a change of 37% (45% among films), against a bar of 15% and 90% for predicting no change", "least_change_taken_as_resolved": "57%"}, "mean bond length": {"bar": "missed, with an error in a change of 2.7% among films, against a bar of 2% and 22% for predicting no change", "least_change_taken_as_resolved": "4%"}, "mean coordination number": {"bar": "missed, with an error in a change of 13% (15% among films), against a bar of 10% and 69% for predicting no change", "least_change_taken_as_resolved": "17%"}}}, "atoms_in_the_cell": {"Ga": 20, "Mg": 10, "O": 54, "Zn": 14}, "density_g_per_cm3": 4.846, "youngs_modulus_gpa": 97.021, "mean_coordination": 4.205, "mean_bond_length_angstrom": 1.929, "formation_energy_ev_per_atom": -2.071, "bulk_modulus_gpa": 76.714, "shear_modulus_gpa": 37.628, "failures": [], "structure_from_the_learned_potential": {"cubic_cell_side_angstrom": 10.618, "positions_angstrom": {"Ga": [[3.837, 8.754, 5.646], [0.034, 1.189, 8.156], [2.309, 2.149, 6.926], [10.215, 8.189, 1.104], [7.525, 0.761, 8.993], [0.071, 2.229, 3.717], [5.52, 0.622, 5.396], [3.97, 9.882, 0.676], [5.078, 7.212, 0.427], [8.463, 3.285, 10.014], [3.334, 4.908, 6.604], [7.782, 8.088, 9.707], [1.011, 0.094, 0.633], [6.373, 8.939, 3.523], [0.721, 4.265, 8.799], [10.605, 7.264, 8.749], [1.31, 7.175, 5.918], [0.589, 3.104, 0.792], [8.186, 3.553, 2.371], [7.233, 5.626, 4.851]], "Mg": [[2.938, 7.994, 8.729], [5.597, 3.028, 7.67], [5.07, 4.094, 1.782], [8.296, 10.609, 0.947], [7.706, 6.303, 1.928], [8.407, 5.342, 7.522], [2.091, 8.261, 2.958], [4.193, 0.233, 8.193], [4.928, 3.169, 4.449], [2.99, 1.573, 2.746]], "O": [[10.241, 2.982, 9.819], [7.444, 9.822, 9.945], [9.644, 9.41, 5.145], [7.98, 4.533, 0.71], [10.028, 5.53, 8.554], [4.894, 3.907, 10.457], [1.508, 4.527, 0.043], [8.363, 4.355, 5.872], [2.323, 9.635, 1.51], [3.48, 2.101, 8.389], [3.61, 3.524, 2.912], [4.692, 8.31, 4.055], [3.728, 9.586, 9.523], [9.844, 2.76, 2.05], [7.868, 1.674, 10.616], [3.553, 6.722, 10.171], [5.724, 5.99, 1.666], [4.169, 10.43, 6.327], [10.177, 6.714, 5.534], [0.69, 2.9, 7.527], [1.32, 0.566, 6.858], [1.295, 7.831, 7.628], [8.793, 1.248, 7.712], [2.047, 8.654, 4.952], [1.691, 1.734, 1.166], [6.786, 9.909, 5.171], [7.549, 7.489, 3.61], [2.822, 6.45, 2.509], [10.075, 10.001, 1.394], [4.665, 1.139, 3.858], [0.424, 0.117, 9.542], [8.535, 7.554, 0.68], [2.242, 5.106, 8.103], [8.406, 5.107, 3.377], [7.281, 10.356, 2.616], [4.456, 1.016, 1.077], [1.358, 0.976, 3.853], [5.494, 5.16, 4.541], [9.062, 1.84, 4.496], [8.966, 8.022, 8.306], [5.836, 1.277, 8.621], [0.744, 7.546, 10.414], [6.193, 2.275, 5.922], [2.542, 5.931, 5.31], [6.489, 2.978, 2.649], [0.247, 7.535, 2.664], [7.421, 3.96, 8.615], [4.076, 7.701, 7.113], [3.361, 3.204, 5.845], [4.901, 4.908, 7.63], [5.253, 8.744, 1.373], [0.7, 3.916, 4.082], [7.33, 6.739, 6.446], [6.313, 6.929, 9.528]], "Zn": [[6.45, 4.984, 9.989], [4.487, 2.042, 10.092], [1.986, 6.286, 0.766], [5.939, 1.14, 2.357], [8.646, 8.263, 6.388], [2.336, 4.79, 3.612], [4.592, 6.444, 3.395], [0.863, 10.297, 5.221], [9.936, 4.898, 4.83], [9.519, 7.813, 3.949], [5.65, 6.715, 7.422], [8.188, 2.421, 6.15], [3.57, 4.843, 9.443], [8.417, 0.072, 4.321]]}}, "structure_relaxed_by_dft": {"cubic_cell_side_angstrom": 10.539, "positions_angstrom": {"Ga": [[3.796, 8.687, 5.629], [10.518, 1.202, 8.129], [2.218, 2.151, 6.867], [10.109, 8.149, 1.162], [7.339, 0.825, 8.918], [0.133, 2.149, 3.604], [5.55, 0.566, 5.404], [3.977, 9.812, 0.7], [5.02, 7.132, 0.482], [8.465, 3.309, 9.914], [3.409, 4.841, 6.504], [7.677, 8.073, 9.63], [1.006, 0.053, 0.644], [6.303, 8.827, 3.376], [0.702, 4.26, 8.621], [10.473, 7.335, 8.664], [1.341, 7.054, 5.911], [0.672, 3.062, 0.71], [8.18, 3.488, 2.362], [7.189, 5.608, 4.797]], "Mg": [[2.92, 7.933, 8.685], [5.835, 3.132, 7.543], [5.042, 4.062, 1.786], [8.276, 0.03, 0.887], [7.694, 6.223, 1.911], [8.412, 5.469, 7.412], [2.076, 8.169, 2.964], [4.008, 0.305, 8.167], [4.951, 3.076, 4.409], [3.024, 1.496, 2.738]], "O": [[10.23, 2.91, 9.652], [7.282, 9.803, 9.868], [9.565, 9.33, 5.106], [7.979, 4.528, 0.707], [9.946, 5.562, 8.558], [4.846, 3.915, 10.401], [1.535, 4.516, 10.519], [8.284, 4.342, 5.856], [2.325, 9.523, 1.523], [3.044, 1.998, 8.548], [3.614, 3.432, 2.906], [4.661, 8.236, 4.052], [3.731, 9.501, 9.473], [9.83, 2.705, 1.946], [7.79, 1.718, 10.524], [3.505, 6.68, 10.111], [5.71, 5.929, 1.706], [4.168, 10.344, 6.335], [10.151, 6.541, 5.551], [0.54, 2.929, 7.285], [1.275, 0.527, 6.865], [1.298, 7.825, 7.579], [8.658, 1.224, 7.636], [2.025, 8.56, 4.928], [1.745, 1.685, 1.144], [6.83, 9.75, 5.179], [7.505, 7.394, 3.588], [2.823, 6.39, 2.46], [10.001, 9.962, 1.518], [4.696, 1.029, 3.837], [0.226, 0.074, 9.535], [8.427, 7.554, 0.691], [2.235, 5.069, 7.947], [8.401, 5.044, 3.357], [7.26, 10.265, 2.561], [4.44, 1.027, 1.072], [1.407, 0.895, 3.837], [5.446, 5.065, 4.559], [8.993, 1.852, 4.337], [8.799, 8.012, 8.168], [5.656, 1.41, 8.521], [0.702, 7.58, 10.344], [6.245, 2.23, 5.836], [2.609, 5.868, 5.215], [6.459, 2.963, 2.645], [0.246, 7.412, 2.674], [7.437, 4.015, 8.524], [4.015, 7.602, 7.076], [3.44, 3.087, 5.861], [4.91, 4.855, 7.611], [5.262, 8.676, 1.44], [0.745, 3.822, 4.032], [7.227, 6.754, 6.37], [6.23, 6.891, 9.48]], "Zn": [[6.415, 4.95, 9.931], [4.308, 2.099, 10.019], [1.909, 6.281, 0.749], [5.94, 1.142, 2.307], [8.184, 8.527, 6.301], [2.33, 4.731, 3.526], [4.526, 6.36, 3.461], [0.844, 10.175, 5.23], [9.899, 4.765, 4.814], [9.488, 7.664, 4.043], [5.612, 6.68, 7.427], [8.237, 2.401, 6.053], [3.494, 4.806, 9.373], [8.426, 0.044, 4.16]]}}, "run_times": ["melt and quench on the learned potential PET-MAD-S 1.6 (with VASP's single points, to correct its pressure), 6 runs (96 to 98 atoms): 2,760 to 5,244 s each on 16 vCPUs (AMD EPYC).", "r²SCAN+rVV10 relaxation in VASP, 6 runs (96 to 98 atoms): 674 to 1,409 s each on 16 vCPUs (AMD EPYC).", "r²SCAN response to a field in VASP, 4 runs (96 to 98 atoms): 1,048 to 2,875 s each on 16 vCPUs (AMD EPYC, Intel Xeon).", "r²SCAN+rVV10 force constants in VASP, 4 runs (96 to 98 atoms): 1,195 to 1,357 s each on 16 vCPUs (AMD EPYC, Intel Xeon).", "r²SCAN+rVV10 elastic constants in VASP, 6 runs (96 to 98 atoms): 1,544 to 2,490 s each on 16 vCPUs (AMD EPYC, Intel Xeon).", "HSE06 levels in VASP, 4 runs (96 to 98 atoms): 186 to 213 s each on 16 vCPUs (Intel Xeon).", "r²SCAN optical spectrum in VASP, 4 runs (96 to 98 atoms): 1,423 to 1,817 s each on 16 vCPUs (AMD EPYC, Intel Xeon)."]}